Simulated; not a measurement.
{"material": "amorphous Zr₀.₇Nb₀.₃O₁.₃₁N₀.₅₆ on 4H-SiC", "family": "amorphous insulators on GaN and silicon carbide", "design": {"channel": "4H-SiC", "host": "Zr", "guest": "Nb", "share": 0.3, "nitrogen": 0.3}, "what": "one periodic stack of amorphous Zr₀.₇Nb₀.₃O₁.₃₁N₀.₅₆ and 4H-SiC(0001), with two interfaces", "formula": "Nb10Zr24C120H24N22O52Si120", "method": "Quenched from the melt with the learned potential PET-MAD, and partly relaxed in r²SCAN with the channel's inner planes held. The barriers use this stack's line-up, HSE06 edges for the channel, and dielectric-dependent PBE0 edges for the vibrating glass. The channel is two mirrored halves, whose backs are capped with hydrogen and face each other across a gap.", "check_against_measurements": {"summary": "Barriers for holes were compared with 18 photoemission values from three groups, mostly of simple oxides on GaN. A change of insulator within one group's values was 0.63 eV off, against 1.03 eV for predicting no change, but among the metal oxides alone it was hardly better than predicting no change. Barriers for electrons failed the same check (1.6 eV off, no better than no change), and oxynitrides, the interface's own dipole and the other properties are unchecked.", "properties": {"barrier for holes": {"bar": "missed, with an error in a change of 0.63 eV, where 0.5 was allowed and predicting no change gives 1.03", "least_change_taken_as_resolved": "0.65 eV"}}, "failed": {"barrier for electrons": "an error in a change of 1.63 eV, against a bar of 0.50 and 1.60 for predicting no change"}}, "known_limit": "Against 12 measured cases on GaN and SiC, ten of this method's conduction edges were within about 0.8 eV, as often high as low. MgO's was about 3 eV too low, and that of an oxide of Al and Ti 1.5 eV too high. So a change in the barrier for electrons between insulators was no better than predicting none.", "caveats": ["By our own rule, a cell is partly crystallised if its cations' strongest Bragg peak is over half a perfect crystal's. Glassy ones have 0.15 to 0.4 of it, and some lie between.", "The hybrid's gaps of these glasses can miss those of real films by about 2 eV either way. Silica's is 9.9 eV against a measured 8.9 (Afanas'ev and Stesmans, 2000), and MgO's barriers on GaN are 2.3 eV for holes and 0.1 for electrons, against a measured 1.2 and 2.8 (Supardan and colleagues, 2019)."], "quench_ps": 13.8, "partly_crystallised": false, "strongest_bragg_peak_of_the_cations": 0.263, "barriers_ev": {"electrons": -0.706, "holes": 0.986}, "r2scan_gap_at_one_k_point_ev": 1.735, "largest_force_left_ev_angstrom": 0.132, "structure_from_learned_potential": {"lattice_angstrom": [[9.228, 5.328, 0.0], [-9.228, 5.328, 0.0], [0.0, 0.0, 43.901]], "sites_fractional": [["Si", 0.0044, 0.51, 0.6245], ["Si", 0.1719, 0.8398, 0.6227], ["Si", 0.0036, 0.004, 0.6232], ["Si", 0.1697, 0.337, 0.6236], ["Si", 0.3324, 0.6678, 0.6229], ["Si", 0.336, 0.1687, 0.6251], ["Si", 0.5079, 0.506, 0.6254], ["Si", 0.6658, 0.8369, 0.6216], ["Si", 0.5002, 0.9988, 0.6277], ["Si", 0.6698, 0.336, 0.626], ["Si", 0.8371, 0.6717, 0.6248], ["Si", 0.8342, 0.1678, 0.6245], ["C", 0.169, 0.671, 0.6087], ["C", 0.3389, 0.0047, 0.61], ["C", 0.1692, 0.1701, 0.6098], ["C", 0.3379, 0.5022, 0.6104], ["C", 0.4986, 0.8349, 0.6095], ["C", 0.5033, 0.3372, 0.6112], ["C", 0.6707, 0.6709, 0.6098], ["C", 0.8362, 0.0034, 0.6095], ["C", 0.6671, 0.1669, 0.6113], ["C", 0.8351, 0.504, 0.6106], ["C", 0.0021, 0.837, 0.6098], ["C", 0.0014, 0.3379, 0.6111], ["Si", 0.167, 0.6674, 0.5664], ["Si", 0.3352, 0.0011, 0.5672], ["Si", 0.1673, 0.1671, 0.5668], ["Si", 0.3345, 0.5001, 0.567], ["Si", 0.4992, 0.8341, 0.5668], ["Si", 0.5007, 0.3339, 0.5676], ["Si", 0.6672, 0.6668, 0.5668], ["Si", 0.8339, 0.0008, 0.5665], ["Si", 0.666, 0.1664, 0.5678], ["Si", 0.8333, 0.5004, 0.5673], ["Si", 0.0, 0.8338, 0.5668], ["Si", 0.9997, 0.3341, 0.5673], ["C", 0.1667, 0.5, 0.5527], ["C", 0.3333, 0.8333, 0.5527], ["C", 0.1667, 1.0, 0.5527], ["C", 0.3333, 0.3333, 0.5527], ["C", 0.5, 0.6667, 0.5527], ["C", 0.5, 0.1667, 0.5527], ["C", 0.6667, 0.5, 0.5527], ["C", 0.8333, 0.8333, 0.5527], ["C", 0.6667, 1.0, 0.5527], ["C", 0.8333, 0.3333, 0.5527], ["C", 0.0, 0.6667, 0.5527], ["C", 0.0, 0.1667, 0.5527], ["Si", 0.1667, 0.5, 0.5095], ["Si", 0.3333, 0.8333, 0.5095], ["Si", 0.1667, 1.0, 0.5095], ["Si", 0.3333, 0.3333, 0.5095], ["Si", 0.5, 0.6667, 0.5095], ["Si", 0.5, 0.1667, 0.5095], ["Si", 0.6667, 0.5, 0.5095], ["Si", 0.8333, 0.8333, 0.5095], ["Si", 0.6667, 1.0, 0.5095], ["Si", 0.8333, 0.3333, 0.5095], ["Si", 0.0, 0.6667, 0.5095], ["Si", 0.0, 0.1667, 0.5095], ["C", 0.1667, 0.6667, 0.4952], ["C", 0.3333, 0.0, 0.4952], ["C", 0.1667, 0.1667, 0.4952], ["C", 0.3333, 0.5, 0.4952], ["C", 0.5, 0.8333, 0.4952], ["C", 0.5, 0.3333, 0.4952], ["C", 0.6667, 0.6667, 0.4952], ["C", 0.8333, 0.0, 0.4952], ["C", 0.6667, 0.1667, 0.4952], ["C", 0.8333, 0.5, 0.4952], ["C", 0.0, 0.8333, 0.4952], ["C", 0.0, 0.3333, 0.4952], ["Si", 0.1667, 0.6667, 0.4522], ["Si", 0.3333, 0.0, 0.4522], ["Si", 0.1667, 0.1667, 0.4522], ["Si", 0.3333, 0.5, 0.4522], ["Si", 0.5, 0.8333, 0.4522], ["Si", 0.5, 0.3333, 0.4522], ["Si", 0.6667, 0.6667, 0.4522], ["Si", 0.8333, 0.0, 0.4522], ["Si", 0.6667, 0.1667, 0.4522], ["Si", 0.8333, 0.5, 0.4522], ["Si", 0.0, 0.8333, 0.4522], ["Si", 0.0, 0.3333, 0.4522], ["C", 1.0, 0.5, 0.438], ["C", 0.1667, 0.8333, 0.438], ["C", 0.0, 0.0, 0.438], ["C", 0.1667, 0.3333, 0.438], ["C", 0.3333, 0.6667, 0.438], ["C", 0.3333, 0.1667, 0.438], ["C", 0.5, 0.5, 0.438], ["C", 0.6667, 0.8333, 0.438], ["C", 0.5, 1.0, 0.438], ["C", 0.6667, 0.3333, 0.438], ["C", 0.8333, 0.6667, 0.438], ["C", 0.8333, 0.1667, 0.438], ["Si", 1.0, 0.5, 0.3948], ["Si", 0.1667, 0.8333, 0.3948], ["Si", 0.0, 0.0, 0.3948], ["Si", 0.1667, 0.3333, 0.3948], ["Si", 0.3333, 0.6667, 0.3948], ["Si", 0.3333, 0.1667, 0.3948], ["Si", 0.5, 0.5, 0.3948], ["Si", 0.6667, 0.8333, 0.3948], ["Si", 0.5, 1.0, 0.3948], ["Si", 0.6667, 0.3333, 0.3948], ["Si", 0.8333, 0.6667, 0.3948], ["Si", 0.8333, 0.1667, 0.3948], ["C", 0.1667, 0.6667, 0.3805], ["C", 0.3333, 0.0, 0.3805], ["C", 0.1667, 0.1667, 0.3805], ["C", 0.3333, 0.5, 0.3805], ["C", 0.5, 0.8333, 0.3805], ["C", 0.5, 0.3333, 0.3805], ["C", 0.6667, 0.6667, 0.3805], ["C", 0.8333, 0.0, 0.3805], ["C", 0.6667, 0.1667, 0.3805], ["C", 0.8333, 0.5, 0.3805], ["C", 0.0, 0.8333, 0.3805], ["C", 0.0, 0.3333, 0.3805], ["H", 0.1667, 0.6667, 0.3561], ["H", 0.3333, 0.0, 0.3561], ["H", 0.1667, 0.1667, 0.3561], ["H", 0.3333, 0.5, 0.3561], ["H", 0.5, 0.8333, 0.3561], ["H", 0.5, 0.3333, 0.3561], ["H", 0.6667, 0.6667, 0.3561], ["H", 0.8333, 0.0, 0.3561], ["H", 0.6667, 0.1667, 0.3561], ["H", 0.8333, 0.5, 0.3561], ["H", 0.0, 0.8333, 0.3561], ["H", 0.0, 0.3333, 0.3561], ["Si", 0.9955, 0.5001, 0.9996], ["Si", 0.168, 0.8373, 0.0006], ["Si", 0.9992, 0.0021, 0.0002], ["Si", 0.1636, 0.3362, 0.9986], ["Si", 0.3312, 0.6706, 0.9981], ["Si", 0.3306, 0.1689, 1.0], ["Si", 0.4995, 0.5018, 0.9997], ["Si", 0.6667, 0.8331, 0.9989], ["Si", 0.4953, 0.9995, 0.9988], ["Si", 0.6646, 0.3337, 0.0006], ["Si", 0.8322, 0.6672, 0.9994], ["Si", 0.8304, 0.1672, 0.0002], ["C", 0.1643, 0.6673, 0.0132], ["C", 0.3327, 0.0031, 0.0146], ["C", 0.1653, 0.1699, 0.014], ["C", 0.3316, 0.5037, 0.0131], ["C", 0.4988, 0.8344, 0.0127], ["C", 0.498, 0.3339, 0.0143], ["C", 0.6668, 0.668, 0.0143], ["C", 0.8315, 0.0004, 0.0138], ["C", 0.6624, 0.1652, 0.014], ["C", 0.8313, 0.5007, 0.0141], ["C", 0.9993, 0.8342, 0.0139], ["C", 0.9976, 0.3353, 0.0142], ["Si", 0.1664, 0.6664, 0.057], ["Si", 0.3335, 0.0009, 0.0574], ["Si", 0.1666, 0.1675, 0.0571], ["Si", 0.3329, 0.501, 0.0566], ["Si", 0.4997, 0.8333, 0.0567], ["Si", 0.4995, 0.3334, 0.0573], ["Si", 0.6668, 0.667, 0.0571], ["Si", 0.8329, 0.9999, 0.0571], ["Si", 0.6655, 0.166, 0.0572], ["Si", 0.833, 0.5001, 0.0573], ["Si", 0.9998, 0.8334, 0.0572], ["Si", 0.9999, 0.3339, 0.0571], ["C", 0.1667, 0.5, 0.0716], ["C", 0.3333, 0.8333, 0.0716], ["C", 0.1667, 1.0, 0.0716], ["C", 0.3333, 0.3333, 0.0716], ["C", 0.5, 0.6667, 0.0716], ["C", 0.5, 0.1667, 0.0716], ["C", 0.6667, 0.5, 0.0716], ["C", 0.8333, 0.8333, 0.0716], ["C", 0.6667, 1.0, 0.0716], ["C", 0.8333, 0.3333, 0.0716], ["C", 0.0, 0.6667, 0.0716], ["C", 0.0, 0.1667, 0.0716], ["Si", 0.1667, 0.5, 0.1147], ["Si", 0.3333, 0.8333, 0.1147], ["Si", 0.1667, 1.0, 0.1147], ["Si", 0.3333, 0.3333, 0.1147], ["Si", 0.5, 0.6667, 0.1147], ["Si", 0.5, 0.1667, 0.1147], ["Si", 0.6667, 0.5, 0.1147], ["Si", 0.8333, 0.8333, 0.1147], ["Si", 0.6667, 1.0, 0.1147], ["Si", 0.8333, 0.3333, 0.1147], ["Si", 0.0, 0.6667, 0.1147], ["Si", 0.0, 0.1667, 0.1147], ["C", 0.1667, 0.6667, 0.1291], ["C", 0.3333, 0.0, 0.1291], ["C", 0.1667, 0.1667, 0.1291], ["C", 0.3333, 0.5, 0.1291], ["C", 0.5, 0.8333, 0.1291], ["C", 0.5, 0.3333, 0.1291], ["C", 0.6667, 0.6667, 0.1291], ["C", 0.8333, 0.0, 0.1291], ["C", 0.6667, 0.1667, 0.1291], ["C", 0.8333, 0.5, 0.1291], ["C", 0.0, 0.8333, 0.1291], ["C", 0.0, 0.3333, 0.1291], ["Si", 0.1667, 0.6667, 0.1721], ["Si", 0.3333, 0.0, 0.1721], ["Si", 0.1667, 0.1667, 0.1721], ["Si", 0.3333, 0.5, 0.1721], ["Si", 0.5, 0.8333, 0.1721], ["Si", 0.5, 0.3333, 0.1721], ["Si", 0.6667, 0.6667, 0.1721], ["Si", 0.8333, 0.0, 0.1721], ["Si", 0.6667, 0.1667, 0.1721], ["Si", 0.8333, 0.5, 0.1721], ["Si", 0.0, 0.8333, 0.1721], ["Si", 0.0, 0.3333, 0.1721], ["C", 1.0, 0.5, 0.1863], ["C", 0.1667, 0.8333, 0.1863], ["C", 0.0, 0.0, 0.1863], ["C", 0.1667, 0.3333, 0.1863], ["C", 0.3333, 0.6667, 0.1863], ["C", 0.3333, 0.1667, 0.1863], ["C", 0.5, 0.5, 0.1863], ["C", 0.6667, 0.8333, 0.1863], ["C", 0.5, 1.0, 0.1863], ["C", 0.6667, 0.3333, 0.1863], ["C", 0.8333, 0.6667, 0.1863], ["C", 0.8333, 0.1667, 0.1863], ["Si", 1.0, 0.5, 0.2294], ["Si", 0.1667, 0.8333, 0.2294], ["Si", 0.0, 0.0, 0.2294], ["Si", 0.1667, 0.3333, 0.2294], ["Si", 0.3333, 0.6667, 0.2294], ["Si", 0.3333, 0.1667, 0.2294], ["Si", 0.5, 0.5, 0.2294], ["Si", 0.6667, 0.8333, 0.2294], ["Si", 0.5, 1.0, 0.2294], ["Si", 0.6667, 0.3333, 0.2294], ["Si", 0.8333, 0.6667, 0.2294], ["Si", 0.8333, 0.1667, 0.2294], ["C", 0.1667, 0.6667, 0.2438], ["C", 0.3333, 0.0, 0.2438], ["C", 0.1667, 0.1667, 0.2438], ["C", 0.3333, 0.5, 0.2438], ["C", 0.5, 0.8333, 0.2438], ["C", 0.5, 0.3333, 0.2438], ["C", 0.6667, 0.6667, 0.2438], ["C", 0.8333, 0.0, 0.2438], ["C", 0.6667, 0.1667, 0.2438], ["C", 0.8333, 0.5, 0.2438], ["C", 0.0, 0.8333, 0.2438], ["C", 0.0, 0.3333, 0.2438], ["H", 0.1667, 0.6667, 0.2682], ["H", 0.3333, 0.0, 0.2682], ["H", 0.1667, 0.1667, 0.2682], ["H", 0.3333, 0.5, 0.2682], ["H", 0.5, 0.8333, 0.2682], ["H", 0.5, 0.3333, 0.2682], ["H", 0.6667, 0.6667, 0.2682], ["H", 0.8333, 0.0, 0.2682], ["H", 0.6667, 0.1667, 0.2682], ["H", 0.8333, 0.5, 0.2682], ["H", 0.0, 0.8333, 0.2682], ["H", 0.0, 0.3333, 0.2682], ["Zr", 0.3469, 0.4162, 0.7449], ["O", 0.0024, 0.0129, 0.6615], ["O", 0.8697, 0.1332, 0.904], ["N", 0.327, 0.1657, 0.6638], ["O", 0.7799, 0.6151, 0.9013], ["Nb", 0.6735, 0.5941, 0.6974], ["O", 0.9347, 0.4437, 0.9044], ["O", 0.182, 0.8497, 0.9631], ["O", 0.3137, 0.0704, 0.7911], ["Zr", 0.148, 0.4891, 0.694], ["O", 0.6626, 0.3267, 0.9629], ["O", 0.1951, 0.9284, 0.7159], ["N", 0.6838, 0.7679, 0.7104], ["O", 0.2466, 0.6508, 0.8955], ["Zr", 0.5937, 0.4644, 0.8148], ["O", 0.63, 0.155, 0.9061], ["O", 0.4836, 0.8812, 0.7287], ["O", 0.413, 0.4111, 0.7922], ["O", 0.7744, 0.0792, 0.7184], ["O", 0.3338, 0.5951, 0.7747], ["N", 0.6867, 0.1262, 0.8403], ["O", 0.1666, 0.6619, 0.7141], ["N", 0.6843, 0.3354, 0.665], ["Zr", 0.1761, 0.1838, 0.691], ["N", 0.284, 0.55, 0.8393], ["O", 0.8312, 0.1749, 0.9633], ["O", 0.9744, 0.9233, 0.896], ["O", 0.0244, 0.538, 0.6614], ["Zr", 0.8557, 0.3172, 0.8119], ["Nb", 0.1738, 0.9625, 0.8242], ["Zr", 0.511, 0.122, 0.8193], ["Zr", 0.3314, 0.3633, 0.9323], ["O", 0.4777, 0.9964, 0.961], ["Zr", 0.7158, 0.9702, 0.8128], ["O", 0.6605, 0.3146, 0.8001], ["Zr", 0.8157, 0.7772, 0.8654], ["N", 0.4999, 0.5008, 0.9611], ["O", 0.1693, 0.339, 0.6614], ["Nb", 0.6212, 0.0503, 0.7495], ["N", 0.9889, 0.0202, 0.7272], ["Nb", 0.9102, 0.5931, 0.9275], ["N", 0.4943, 0.9844, 0.6672], ["Nb", 0.7471, 0.2464, 0.6926], ["O", 0.9401, 0.512, 0.8394], ["O", 0.2009, 0.7501, 0.8077], ["Nb", 0.9679, 0.6487, 0.8017], ["O", 0.6264, 0.6189, 0.8451], ["Nb", 0.5231, 0.1858, 0.9353], ["N", 0.0344, 0.846, 0.7791], ["Zr", 0.4438, 0.6798, 0.876], ["Zr", 0.0817, 0.4787, 0.8675], ["O", 0.1256, 0.3488, 0.8961], ["N", 0.7792, 0.6113, 0.79], ["O", 0.7203, 0.8594, 0.7759], ["N", 0.0205, 0.2959, 0.8376], ["Nb", 0.9824, 0.181, 0.7494], ["Zr", 0.8312, 0.7737, 0.7583], ["O", 0.9832, 0.4954, 0.9612], ["Zr", 0.352, 0.1589, 0.8771], ["O", 0.9669, 0.493, 0.7819], ["O", 0.1944, 0.1582, 0.9066], ["Nb", 0.3066, 0.8067, 0.9278], ["Zr", 0.6493, 0.6636, 0.9346], ["O", 0.5183, 0.8141, 0.835], ["O", 0.3243, 0.6945, 0.9598], ["O", 0.8326, 0.1539, 0.6626], ["O", 0.1708, 0.8452, 0.6595], ["O", 0.3302, 0.1705, 0.9619], ["N", 0.8371, 0.9707, 0.8486], ["Zr", 0.3945, 0.0672, 0.6947], ["O", 0.6639, 0.802, 0.8932], ["N", 0.8148, 0.1563, 0.7774], ["O", 0.5187, 0.9726, 0.7882], ["O", 0.4487, 0.5442, 0.9055], ["N", 0.316, 0.2182, 0.7261], ["O", 0.3653, 0.5674, 0.7115], ["O", 0.326, 0.0027, 0.914], ["O", 0.5612, 0.4859, 0.7295], ["N", 0.1829, 0.1386, 0.8429], ["Zr", 0.1812, 0.0392, 0.7539], ["O", 0.8633, 0.6638, 0.7202], ["Zr", 0.9813, 0.3149, 0.9352], ["O", 0.3234, 0.6574, 0.6603], ["N", 0.1588, 0.341, 0.9595], ["Zr", 0.2075, 0.3189, 0.818], ["O", 0.8444, 0.6782, 0.6625], ["O", 0.5374, 0.5292, 0.6628], ["N", 0.128, 0.2061, 0.7775], ["O", 0.6684, 0.8222, 0.9616], ["Nb", 0.343, 0.6978, 0.8082], ["Zr", 0.1157, 0.9642, 0.9317], ["O", 0.6605, 0.8452, 0.6589], ["Zr", 0.0472, 0.7228, 0.6936], ["N", 0.8351, 0.661, 0.9596], ["Zr", 0.8296, 0.9657, 0.6905], ["N", 0.329, 0.9886, 0.8484], ["O", 0.9178, 0.3822, 0.7093], ["N", 0.1287, 0.3247, 0.7227], ["O", 0.9933, 0.7917, 0.8395], ["N", 0.4791, 0.3005, 0.9107], ["O", 0.0862, 0.7511, 0.9145], ["Zr", 0.4824, 0.7718, 0.6922], ["O", 0.4923, 0.2878, 0.8442], ["Zr", 0.6805, 0.0214, 0.8833], ["Zr", 0.0214, 0.1303, 0.8757], ["O", 0.4747, 0.8673, 0.9017], ["O", 0.0069, 0.9993, 0.9631], ["N", 0.5882, 0.1767, 0.7255]]}, "structure_after_r2scan": {"lattice_angstrom": [[9.228, 5.328, 0.0], [-9.228, 5.328, 0.0], [0.0, 0.0, 43.901]], "sites_fractional": [["Si", 0.0033, 0.5056, 0.6243], ["Si", 0.1736, 0.8383, 0.6236], ["Si", 0.9998, 0.0004, 0.6229], ["Si", 0.1679, 0.3356, 0.6235], ["Si", 0.3342, 0.6684, 0.6242], ["Si", 0.3337, 0.1661, 0.6245], ["Si", 0.5047, 0.5037, 0.6257], ["Si", 0.6629, 0.834, 0.6232], ["Si", 0.5061, 0.0073, 0.6256], ["Si", 0.6694, 0.3382, 0.6267], ["Si", 0.838, 0.6722, 0.6254], ["Si", 0.8345, 0.1683, 0.6234], ["C", 0.169, 0.6694, 0.6097], ["C", 0.3377, 0.0031, 0.6096], ["C", 0.1666, 0.1683, 0.6099], ["C", 0.3367, 0.5016, 0.6107], ["C", 0.4992, 0.8363, 0.61], ["C", 0.502, 0.336, 0.6115], ["C", 0.6697, 0.6693, 0.6105], ["C", 0.8329, 0.0001, 0.6098], ["C", 0.6706, 0.173, 0.6101], ["C", 0.8352, 0.504, 0.6112], ["C", 0.0037, 0.836, 0.6102], ["C", 0.002, 0.3372, 0.6103], ["Si", 0.1673, 0.6672, 0.5668], ["Si", 0.3345, 0.0005, 0.567], ["Si", 0.1666, 0.1668, 0.5668], ["Si", 0.3343, 0.5001, 0.5672], ["Si", 0.4994, 0.834, 0.567], ["Si", 0.5007, 0.3338, 0.5677], ["Si", 0.6672, 0.6667, 0.5672], ["Si", 0.8329, 0.9997, 0.5667], ["Si", 0.667, 0.1682, 0.5672], ["Si", 0.8332, 0.5003, 0.5675], ["Si", 0.0005, 0.8334, 0.5669], ["Si", 0.0001, 0.3342, 0.567], ["C", 0.1667, 0.5, 0.5527], ["C", 0.3333, 0.8333, 0.5527], ["C", 0.1667, 1.0, 0.5527], ["C", 0.3333, 0.3333, 0.5527], ["C", 0.5, 0.6667, 0.5527], ["C", 0.5, 0.1667, 0.5527], ["C", 0.6667, 0.5, 0.5527], ["C", 0.8333, 0.8333, 0.5527], ["C", 0.6667, 1.0, 0.5527], ["C", 0.8333, 0.3333, 0.5527], ["C", 0.0, 0.6667, 0.5527], ["C", 0.0, 0.1667, 0.5527], ["Si", 0.1667, 0.5, 0.5095], ["Si", 0.3333, 0.8333, 0.5095], ["Si", 0.1667, 1.0, 0.5095], ["Si", 0.3333, 0.3333, 0.5095], ["Si", 0.5, 0.6667, 0.5095], ["Si", 0.5, 0.1667, 0.5095], ["Si", 0.6667, 0.5, 0.5095], ["Si", 0.8333, 0.8333, 0.5095], ["Si", 0.6667, 1.0, 0.5095], ["Si", 0.8333, 0.3333, 0.5095], ["Si", 0.0, 0.6667, 0.5095], ["Si", 0.0, 0.1667, 0.5095], ["C", 0.1667, 0.6667, 0.4952], ["C", 0.3333, 0.0, 0.4952], ["C", 0.1667, 0.1667, 0.4952], ["C", 0.3333, 0.5, 0.4952], ["C", 0.5, 0.8333, 0.4952], ["C", 0.5, 0.3333, 0.4952], ["C", 0.6667, 0.6667, 0.4952], ["C", 0.8333, 0.0, 0.4952], ["C", 0.6667, 0.1667, 0.4952], ["C", 0.8333, 0.5, 0.4952], ["C", 0.0, 0.8333, 0.4952], ["C", 0.0, 0.3333, 0.4952], ["Si", 0.1667, 0.6667, 0.4522], ["Si", 0.3333, 0.0, 0.4522], ["Si", 0.1667, 0.1667, 0.4522], ["Si", 0.3333, 0.5, 0.4522], ["Si", 0.5, 0.8333, 0.4522], ["Si", 0.5, 0.3333, 0.4522], ["Si", 0.6667, 0.6667, 0.4522], ["Si", 0.8333, 0.0, 0.4522], ["Si", 0.6667, 0.1667, 0.4522], ["Si", 0.8333, 0.5, 0.4522], ["Si", 0.0, 0.8333, 0.4522], ["Si", 0.0, 0.3333, 0.4522], ["C", 1.0, 0.5, 0.438], ["C", 0.1667, 0.8333, 0.438], ["C", 0.0, 0.0, 0.438], ["C", 0.1667, 0.3333, 0.438], ["C", 0.3333, 0.6667, 0.438], ["C", 0.3333, 0.1667, 0.438], ["C", 0.5, 0.5, 0.438], ["C", 0.6667, 0.8333, 0.438], ["C", 0.5, 1.0, 0.438], ["C", 0.6667, 0.3333, 0.438], ["C", 0.8333, 0.6667, 0.438], ["C", 0.8333, 0.1667, 0.438], ["Si", 1.0, 0.5, 0.3948], ["Si", 0.1667, 0.8333, 0.3948], ["Si", 0.0, 0.0, 0.3948], ["Si", 0.1667, 0.3333, 0.3948], ["Si", 0.3333, 0.6667, 0.3948], ["Si", 0.3333, 0.1667, 0.3948], ["Si", 0.5, 0.5, 0.3948], ["Si", 0.6667, 0.8333, 0.3948], ["Si", 0.5, 1.0, 0.3948], ["Si", 0.6667, 0.3333, 0.3948], ["Si", 0.8333, 0.6667, 0.3948], ["Si", 0.8333, 0.1667, 0.3948], ["C", 0.1667, 0.6667, 0.3805], ["C", 0.3333, 0.0, 0.3805], ["C", 0.1667, 0.1667, 0.3805], ["C", 0.3333, 0.5, 0.3805], ["C", 0.5, 0.8333, 0.3805], ["C", 0.5, 0.3333, 0.3805], ["C", 0.6667, 0.6667, 0.3805], ["C", 0.8333, 0.0, 0.3805], ["C", 0.6667, 0.1667, 0.3805], ["C", 0.8333, 0.5, 0.3805], ["C", 0.0, 0.8333, 0.3805], ["C", 0.0, 0.3333, 0.3805], ["H", 0.1667, 0.6667, 0.3561], ["H", 0.3333, 0.0, 0.3561], ["H", 0.1667, 0.1667, 0.3561], ["H", 0.3333, 0.5, 0.3561], ["H", 0.5, 0.8333, 0.3561], ["H", 0.5, 0.3333, 0.3561], ["H", 0.6667, 0.6667, 0.3561], ["H", 0.8333, 0.0, 0.3561], ["H", 0.6667, 0.1667, 0.3561], ["H", 0.8333, 0.5, 0.3561], ["H", 0.0, 0.8333, 0.3561], ["H", 0.0, 0.3333, 0.3561], ["Si", 0.9942, 0.494, 0.9998], ["Si", 0.1668, 0.8319, 0.0007], ["Si", 0.9989, 0.9976, 0.0002], ["Si", 0.1622, 0.3305, 0.9986], ["Si", 0.33, 0.666, 0.9986], ["Si", 0.3305, 0.1638, 0.0004], ["Si", 0.4978, 0.4961, 0.9999], ["Si", 0.6651, 0.8279, 0.9989], ["Si", 0.4949, 0.9954, 0.9995], ["Si", 0.6637, 0.329, 0.0002], ["Si", 0.8315, 0.6629, 0.9996], ["Si", 0.8286, 0.1617, 0.0006], ["C", 0.163, 0.6625, 0.0134], ["C", 0.3313, 0.998, 0.0148], ["C", 0.1649, 0.1654, 0.0141], ["C", 0.3304, 0.4994, 0.013], ["C", 0.4982, 0.8303, 0.0129], ["C", 0.4979, 0.3298, 0.0144], ["C", 0.6655, 0.6634, 0.0143], ["C", 0.8308, 0.9957, 0.0137], ["C", 0.6622, 0.1621, 0.0142], ["C", 0.8302, 0.4962, 0.014], ["C", 0.9987, 0.8303, 0.014], ["C", 0.9966, 0.3303, 0.0143], ["Si", 0.166, 0.6655, 0.057], ["Si", 0.3331, 1.0, 0.0575], ["Si", 0.1664, 0.1667, 0.0571], ["Si", 0.3326, 0.5002, 0.0566], ["Si", 0.4997, 0.8326, 0.0567], ["Si", 0.4997, 0.3326, 0.0573], ["Si", 0.6666, 0.6661, 0.0571], ["Si", 0.8328, 0.9989, 0.057], ["Si", 0.6655, 0.1657, 0.0572], ["Si", 0.8325, 0.4992, 0.0572], ["Si", 0.9996, 0.8327, 0.0572], ["Si", 0.9997, 0.333, 0.0572], ["C", 0.1667, 0.5, 0.0716], ["C", 0.3333, 0.8333, 0.0716], ["C", 0.1667, 1.0, 0.0716], ["C", 0.3333, 0.3333, 0.0716], ["C", 0.5, 0.6667, 0.0716], ["C", 0.5, 0.1667, 0.0716], ["C", 0.6667, 0.5, 0.0716], ["C", 0.8333, 0.8333, 0.0716], ["C", 0.6667, 1.0, 0.0716], ["C", 0.8333, 0.3333, 0.0716], ["C", 0.0, 0.6667, 0.0716], ["C", 0.0, 0.1667, 0.0716], ["Si", 0.1667, 0.5, 0.1147], ["Si", 0.3333, 0.8333, 0.1147], ["Si", 0.1667, 1.0, 0.1147], ["Si", 0.3333, 0.3333, 0.1147], ["Si", 0.5, 0.6667, 0.1147], ["Si", 0.5, 0.1667, 0.1147], ["Si", 0.6667, 0.5, 0.1147], ["Si", 0.8333, 0.8333, 0.1147], ["Si", 0.6667, 1.0, 0.1147], ["Si", 0.8333, 0.3333, 0.1147], ["Si", 0.0, 0.6667, 0.1147], ["Si", 0.0, 0.1667, 0.1147], ["C", 0.1667, 0.6667, 0.1291], ["C", 0.3333, 0.0, 0.1291], ["C", 0.1667, 0.1667, 0.1291], ["C", 0.3333, 0.5, 0.1291], ["C", 0.5, 0.8333, 0.1291], ["C", 0.5, 0.3333, 0.1291], ["C", 0.6667, 0.6667, 0.1291], ["C", 0.8333, 0.0, 0.1291], ["C", 0.6667, 0.1667, 0.1291], ["C", 0.8333, 0.5, 0.1291], ["C", 0.0, 0.8333, 0.1291], ["C", 0.0, 0.3333, 0.1291], ["Si", 0.1667, 0.6667, 0.1721], ["Si", 0.3333, 0.0, 0.1721], ["Si", 0.1667, 0.1667, 0.1721], ["Si", 0.3333, 0.5, 0.1721], ["Si", 0.5, 0.8333, 0.1721], ["Si", 0.5, 0.3333, 0.1721], ["Si", 0.6667, 0.6667, 0.1721], ["Si", 0.8333, 0.0, 0.1721], ["Si", 0.6667, 0.1667, 0.1721], ["Si", 0.8333, 0.5, 0.1721], ["Si", 0.0, 0.8333, 0.1721], ["Si", 0.0, 0.3333, 0.1721], ["C", 1.0, 0.5, 0.1863], ["C", 0.1667, 0.8333, 0.1863], ["C", 0.0, 0.0, 0.1863], ["C", 0.1667, 0.3333, 0.1863], ["C", 0.3333, 0.6667, 0.1863], ["C", 0.3333, 0.1667, 0.1863], ["C", 0.5, 0.5, 0.1863], ["C", 0.6667, 0.8333, 0.1863], ["C", 0.5, 1.0, 0.1863], ["C", 0.6667, 0.3333, 0.1863], ["C", 0.8333, 0.6667, 0.1863], ["C", 0.8333, 0.1667, 0.1863], ["Si", 1.0, 0.5, 0.2294], ["Si", 0.1667, 0.8333, 0.2294], ["Si", 0.0, 0.0, 0.2294], ["Si", 0.1667, 0.3333, 0.2294], ["Si", 0.3333, 0.6667, 0.2294], ["Si", 0.3333, 0.1667, 0.2294], ["Si", 0.5, 0.5, 0.2294], ["Si", 0.6667, 0.8333, 0.2294], ["Si", 0.5, 1.0, 0.2294], ["Si", 0.6667, 0.3333, 0.2294], ["Si", 0.8333, 0.6667, 0.2294], ["Si", 0.8333, 0.1667, 0.2294], ["C", 0.1667, 0.6667, 0.2438], ["C", 0.3333, 0.0, 0.2438], ["C", 0.1667, 0.1667, 0.2438], ["C", 0.3333, 0.5, 0.2438], ["C", 0.5, 0.8333, 0.2438], ["C", 0.5, 0.3333, 0.2438], ["C", 0.6667, 0.6667, 0.2438], ["C", 0.8333, 0.0, 0.2438], ["C", 0.6667, 0.1667, 0.2438], ["C", 0.8333, 0.5, 0.2438], ["C", 0.0, 0.8333, 0.2438], ["C", 0.0, 0.3333, 0.2438], ["H", 0.1667, 0.6667, 0.2682], ["H", 0.3333, 0.0, 0.2682], ["H", 0.1667, 0.1667, 0.2682], ["H", 0.3333, 0.5, 0.2682], ["H", 0.5, 0.8333, 0.2682], ["H", 0.5, 0.3333, 0.2682], ["H", 0.6667, 0.6667, 0.2682], ["H", 0.8333, 0.0, 0.2682], ["H", 0.6667, 0.1667, 0.2682], ["H", 0.8333, 0.5, 0.2682], ["H", 0.0, 0.8333, 0.2682], ["H", 0.0, 0.3333, 0.2682], ["Zr", 0.3154, 0.3413, 0.7467], ["O", 0.9927, 0.9971, 0.6614], ["O", 0.8579, 0.1014, 0.9045], ["N", 0.3191, 0.1535, 0.6631], ["O", 0.7642, 0.5869, 0.9025], ["Nb", 0.6641, 0.5076, 0.6957], ["O", 0.9258, 0.4206, 0.9051], ["O", 0.1767, 0.8361, 0.9631], ["O", 0.2942, 0.0177, 0.7911], ["Zr", 0.0889, 0.4231, 0.6972], ["O", 0.6612, 0.3205, 0.9621], ["O", 0.1935, 0.871, 0.7181], ["N", 0.6748, 0.6976, 0.7117], ["O", 0.2296, 0.6233, 0.8957], ["Zr", 0.5842, 0.4159, 0.8154], ["O", 0.62, 0.1289, 0.9056], ["O", 0.4828, 0.8166, 0.7251], ["O", 0.4052, 0.3582, 0.7921], ["O", 0.7656, 0.0241, 0.7165], ["O", 0.262, 0.4812, 0.7796], ["N", 0.6645, 0.0739, 0.8392], ["O", 0.1337, 0.603, 0.7163], ["N", 0.6773, 0.352, 0.6674], ["Zr", 0.1608, 0.1609, 0.6874], ["N", 0.2675, 0.5037, 0.8421], ["O", 0.8249, 0.1623, 0.9637], ["O", 0.9594, 0.8908, 0.8959], ["O", 0.0162, 0.5206, 0.6619], ["Zr", 0.8375, 0.2688, 0.8103], ["Nb", 0.1548, 0.9264, 0.8248], ["Zr", 0.4901, 0.0701, 0.8177], ["Zr", 0.327, 0.3394, 0.9334], ["O", 0.4787, 0.9915, 0.9621], ["Zr", 0.6943, 0.9175, 0.8121], ["O", 0.6418, 0.26, 0.7988], ["Zr", 0.8028, 0.7408, 0.8647], ["N", 0.4945, 0.4886, 0.9612], ["O", 0.1611, 0.3289, 0.6616], ["Nb", 0.6041, 0.9903, 0.7456], ["N", 0.9621, 0.941, 0.7301], ["Nb", 0.8952, 0.5673, 0.9287], ["N", 0.5249, 0.0323, 0.6642], ["Nb", 0.705, 0.1991, 0.688], ["O", 0.9098, 0.4593, 0.8392], ["O", 0.1856, 0.6927, 0.8103], ["Nb", 0.9514, 0.6015, 0.8012], ["O", 0.6225, 0.5776, 0.8445], ["Nb", 0.5218, 0.1696, 0.9352], ["N", 0.0186, 0.7884, 0.7785], ["Zr", 0.4253, 0.6489, 0.8769], ["Zr", 0.0612, 0.4423, 0.8671], ["O", 0.1072, 0.3173, 0.8956], ["N", 0.7629, 0.556, 0.7887], ["O", 0.7044, 0.7996, 0.7769], ["N", 0.0038, 0.256, 0.8376], ["Nb", 0.9554, 0.1074, 0.7498], ["Zr", 0.8084, 0.7145, 0.7561], ["O", 0.9793, 0.4815, 0.9616], ["Zr", 0.3409, 0.1265, 0.8771], ["O", 0.9519, 0.443, 0.7821], ["O", 0.1825, 0.1307, 0.9065], ["Nb", 0.2903, 0.781, 0.9271], ["Zr", 0.6422, 0.6509, 0.9347], ["O", 0.4945, 0.7605, 0.8324], ["O", 0.3195, 0.683, 0.96], ["O", 0.8342, 0.1633, 0.6606], ["O", 0.1832, 0.8415, 0.6611], ["O", 0.3332, 0.1649, 0.9624], ["N", 0.8222, 0.9338, 0.8485], ["Zr", 0.3646, 0.0285, 0.6919], ["O", 0.6477, 0.7719, 0.8926], ["N", 0.798, 0.0998, 0.7766], ["O", 0.5066, 0.9282, 0.785], ["O", 0.4358, 0.5179, 0.9059], ["N", 0.2875, 0.1567, 0.7237], ["O", 0.3258, 0.4884, 0.7145], ["O", 0.3146, 0.9772, 0.9147], ["O", 0.5369, 0.4136, 0.7261], ["N", 0.1732, 0.1073, 0.843], ["Zr", 0.1621, 0.9777, 0.7532], ["O", 0.8488, 0.5936, 0.7186], ["Zr", 0.9751, 0.2935, 0.9351], ["O", 0.333, 0.6591, 0.6614], ["N", 0.1552, 0.3278, 0.9595], ["Zr", 0.1873, 0.2826, 0.8156], ["O", 0.8484, 0.6826, 0.6633], ["O", 0.5211, 0.5174, 0.6637], ["N", 0.1176, 0.1528, 0.7765], ["O", 0.6638, 0.8102, 0.9617], ["Nb", 0.3161, 0.63, 0.8082], ["Zr", 0.0995, 0.9377, 0.9315], ["O", 0.65, 0.8276, 0.6607], ["Zr", 0.0419, 0.6902, 0.6934], ["N", 0.834, 0.654, 0.9597], ["Zr", 0.8128, 0.8886, 0.6923], ["N", 0.3047, 0.9457, 0.849], ["O", 0.8762, 0.325, 0.7092], ["N", 0.0873, 0.2554, 0.7228], ["O", 0.9754, 0.7492, 0.8391], ["N", 0.47, 0.2755, 0.9099], ["O", 0.0732, 0.7239, 0.9152], ["Zr", 0.4702, 0.6697, 0.6943], ["O", 0.4886, 0.2406, 0.8446], ["Zr", 0.6698, 0.9911, 0.8836], ["Zr", 0.0084, 0.099, 0.8754], ["O", 0.4612, 0.8404, 0.9023], ["O", 0.0064, 0.9916, 0.963], ["N", 0.5628, 0.1165, 0.7233]]}, "definitions": "The barrier for holes is the channel's valence edge less the insulator's, and that for electrons is the insulator's conduction edge less the channel's. By our own rule, the glass's valence edge passes over one filled level for every 20 anions, which in oxides usually puts it 0.2 to 0.7 eV under the highest, and with nitrogen can put it further. Its conduction edge passes over up to as many empty levels that are spread over fewer than ten atoms.", "run_times": ["r²SCAN and HSE06 on the channel's crystal (8 atoms): 8 s on 16 vCPUs (Intel Xeon).", "melt, quench and vibrations of the glass with PET-MAD, 6 runs (106 atoms): 2,060 to 2,138 s each on 4 vCPUs (AMD EPYC).", "r²SCAN relaxation of the glass in the DFT code, 6 runs (106 atoms): 208 to 1,317 s each on 16 vCPUs (AMD EPYC, Intel Xeon).", "levels of the glass in the DFT code, once with HSE06 and twice with dielectric-dependent PBE0, 6 runs (106 atoms): 224 to 548 s each on 16 vCPUs (AMD EPYC, Intel Xeon).", "melt and quench of the insulator on the channel with PET-MAD, 10 runs (276 atoms): 1,220 to 1,739 s each on 16 vCPUs (AMD EPYC).", "r²SCAN relaxation of the stack in the DFT code, 10 runs (372 atoms): 211 to 527 s each on 16 vCPUs (AMD EPYC, Intel Xeon)."]}